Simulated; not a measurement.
{"material": "amorphous Si₃₀Zr₁₁Te₅₉ oxide", "family": "optical oxide films and glasses", "design": {"base": "Te", "second": "Si", "second_percent": 30, "third": "Zr", "third_percent": 11, "fourth": null, "fourth_percent": 0}, "nominal_atomic_percent": {"O": 66.67, "Si": 10.0, "Te": 19.67, "Zr": 3.67}, "method": "One cell of this glass, which learned potentials quenched from the melt and DFT then relaxed. One cell's values scatter about the glass's. Springs kept the hot anions from pairing. So fast a quench leaves more disorder than a real glass has, and the composition may really crystallise or unmix. VASP then calculated the cells in r²SCAN+rVV10 at one k-point, without spin. A cell counts as relaxed if no force is over 0.15 eV/Å. A learned potential proposes how the ions follow a strain or a field, and directions in which it slides are pinned. That can leave one cell's modulus a fifth too high. The moduli are Voigt's averages, an upper bound. Neighbours are counted within 1.32 times the cation's usual distance to its three nearest anions, and their means are over the cations. The mean bond length averages each kind of bond's median. The formation energy is from the elements' crystals and molecules, whose runs had their own cutoff and k-meshes, with no correction. The electrons' responses are plain r²SCAN's. The spectrum is of independent electrons on a finer mesh, with the empty bands raised by HSE06's shift. Tauc's line is fitted where α is 30,000 to 200,000 per cm, and no gap is given where it ends well below the cells' lowest transitions. The index is at 633 nm, from ε∞ in a finite field, with that spectrum's dispersion.", "check_against_measurements": {"summary": "Against measurements on dense films and bulk glasses of oxides and oxynitrides, this method's mean error, and its root-mean-square error in a change, were: density 1% low and 5% (45 cases); Young's modulus 18% low and 21% (29 cases); index 1% high and 3% (34 cases); dielectric constant κ 3% low and 37% (76 cases); Tauc gap 13% low and 23% (31 cases, and 1 with no value). Over amorphous materials of all sorts, they were 1% high and 2% for 50 bond lengths, and 1% high and 13% for 53 coordination numbers. No formation energy or thermal conductivity was compared.", "properties": {"density": {"bar": "met", "least_change_taken_as_resolved": "12%"}, "Young's modulus": {"bar": "missed, with an error in a change of 21% (23% among films), against a bar of 11% and 64% for predicting no change", "least_change_taken_as_resolved": "26%"}, "refractive index": {"bar": "missed, with an error in a change of 4.1% among films, against a bar of 3.5% and 19% for predicting no change", "least_change_taken_as_resolved": "7%"}, "dielectric constant κ": {"bar": "missed, with an error in a change of 37% (45% among films), against a bar of 15% and 90% for predicting no change", "least_change_taken_as_resolved": "57%"}, "Tauc gap": {"bar": "missed, with an error in a change of 23%, against a bar of 9% and 39% for predicting no change", "least_change_taken_as_resolved": "26%"}, "mean bond length": {"bar": "missed, with an error in a change of 2.7% among films, against a bar of 2% and 22% for predicting no change", "least_change_taken_as_resolved": "4%"}, "mean coordination number": {"bar": "missed, with an error in a change of 13% (15% among films), against a bar of 10% and 69% for predicting no change", "least_change_taken_as_resolved": "17%"}}}, "atoms_in_the_cell": {"O": 66, "Si": 10, "Te": 19, "Zr": 4}, "density_g_per_cm3": 4.599, "mean_coordination": 4.242, "mean_bond_length_angstrom": 1.888, "formation_energy_ev_per_atom": -1.95, "static_dielectric_constant": 13.676, "refractive_index": 1.955, "tauc_gap_ev": 3.925, "electronic_dielectric_constant": 3.657, "hse06_gap_between_levels_at_gamma_ev": 4.105, "failures": ["It gave no elastic constants. They came out unstable, which this method's noise can cause."], "structure_from_the_learned_potential": {"cubic_cell_side_angstrom": 11.31, "positions_angstrom": {"O": [[10.451, 6.806, 9.945], [1.835, 4.976, 5.715], [5.115, 6.458, 9.752], [9.889, 10.718, 6.719], [2.126, 2.493, 4.66], [7.189, 11.064, 2.406], [8.732, 0.629, 4.58], [7.396, 8.556, 1.926], [3.495, 11.146, 9.606], [0.471, 1.754, 0.753], [3.373, 4.651, 8.907], [9.65, 10.446, 2.017], [5.771, 1.935, 1.139], [11.289, 7.361, 4.799], [3.534, 9.837, 2.047], [11.215, 1.213, 5.326], [2.675, 7.586, 1.02], [1.363, 9.906, 5.956], [7.145, 6.209, 5.906], [10.116, 3.003, 2.237], [4.348, 3.545, 5.635], [7.659, 2.697, 8.796], [0.922, 10.044, 1.229], [10.501, 9.82, 4.298], [5.869, 5.38, 3.951], [7.654, 5.967, 9.637], [9.897, 4.063, 8.993], [11.016, 4.367, 0.222], [10.81, 8.032, 2.132], [8.169, 6.614, 3.366], [2.285, 0.716, 7.268], [1.796, 0.1, 3.204], [7.326, 3.758, 2.794], [1.499, 3.808, 2.012], [8.89, 6.554, 0.814], [9.266, 1.968, 6.907], [8.007, 3.839, 0.347], [9.125, 1.446, 11.071], [10.476, 4.452, 6.287], [4.439, 7.75, 3.639], [1.104, 3.707, 7.879], [5.525, 1.418, 6.677], [6.796, 0.413, 9.967], [2.906, 7.899, 8.037], [7.109, 10.483, 7.373], [5.93, 1.687, 4.148], [3.778, 5.467, 1.988], [5.456, 10.421, 0.486], [6.967, 3.481, 5.704], [6.732, 8.342, 10.724], [3.819, 0.07, 4.959], [6.352, 6.204, 1.424], [1.675, 8.717, 3.406], [3.216, 1.113, 0.593], [0.598, 6.319, 7.521], [4.608, 2.405, 9.372], [1.191, 6.165, 2.825], [4.438, 10.065, 7.261], [1.88, 2.381, 9.825], [4.981, 4.201, 11.182], [10.208, 9.243, 11.102], [6.26, 8.595, 5.472], [6.526, 7.861, 8.133], [4.178, 3.026, 2.804], [0.459, 8.68, 9.012], [9.028, 8.873, 8.829]], "Si": [[6.586, 7.179, 9.63], [1.983, 10.008, 2.503], [0.641, 4.826, 6.805], [7.743, 6.926, 1.833], [5.675, 2.582, 5.525], [10.281, 8.378, 9.715], [10.72, 9.419, 1.313], [0.131, 3.262, 1.297], [9.793, 0.8, 5.874], [0.536, 7.578, 3.312]], "Te": [[2.824, 2.85, 8.198], [8.446, 1.074, 9.325], [2.696, 10.292, 8.018], [8.515, 10.258, 3.616], [4.369, 8.112, 1.754], [4.777, 1.218, 2.659], [8.398, 2.418, 1.511], [1.592, 7.038, 8.979], [2.066, 5.605, 1.209], [5.265, 4.521, 9.379], [7.792, 4.973, 4.441], [7.262, 9.924, 0.51], [8.9, 3.827, 7.442], [2.938, 4.103, 4.362], [5.399, 6.903, 5.262], [7.848, 8.797, 7.154], [5.45, 10.942, 5.853], [1.641, 0.818, 10.918], [10.981, 9.032, 5.952]], "Zr": [[5.591, 4.39, 1.746], [4.951, 0.879, 10.643], [1.761, 0.59, 5.137], [9.34, 5.236, 10.673]]}}, "structure_relaxed_by_dft": {"cubic_cell_side_angstrom": 11.421, "positions_angstrom": {"O": [[10.518, 6.866, 10.008], [1.865, 4.954, 5.814], [5.204, 6.484, 9.84], [9.914, 10.802, 6.712], [2.2, 2.456, 4.781], [7.327, 11.143, 2.363], [8.862, 0.632, 4.547], [7.499, 8.623, 1.895], [3.522, 11.26, 9.725], [0.489, 1.807, 0.766], [3.48, 4.667, 9.009], [9.779, 10.504, 2.015], [5.768, 1.924, 1.181], [0.013, 7.47, 4.846], [3.56, 9.939, 2.028], [11.35, 1.16, 5.379], [2.748, 7.628, 1.052], [1.31, 9.996, 6.027], [7.154, 6.312, 5.864], [10.163, 3.05, 2.196], [4.386, 3.599, 5.684], [7.762, 2.715, 8.807], [0.945, 10.153, 1.263], [10.598, 9.891, 4.322], [5.893, 5.435, 3.946], [7.748, 6.033, 9.727], [9.967, 4.087, 9.048], [11.092, 4.395, 0.176], [10.975, 8.1, 2.147], [8.192, 6.647, 3.345], [2.34, 0.679, 7.355], [1.86, 0.093, 3.267], [7.351, 3.81, 2.776], [1.432, 3.885, 2.044], [8.976, 6.594, 0.798], [9.373, 1.973, 6.912], [8.07, 3.892, 0.304], [9.212, 1.538, 11.154], [10.64, 4.419, 6.394], [4.531, 7.852, 3.585], [1.175, 3.8, 8.062], [5.529, 1.455, 6.722], [6.867, 0.555, 10.137], [2.901, 7.956, 8.114], [7.171, 10.594, 7.574], [5.915, 1.697, 4.187], [3.767, 5.473, 2.048], [5.546, 10.499, 0.466], [7.002, 3.521, 5.706], [6.807, 8.401, 10.83], [3.862, 11.36, 5.055], [6.403, 6.268, 1.388], [1.712, 8.826, 3.43], [3.22, 1.11, 0.611], [0.614, 6.373, 7.579], [4.634, 2.417, 9.526], [1.252, 6.258, 2.897], [4.52, 10.213, 7.414], [1.914, 2.415, 9.97], [5.011, 4.262, 11.328], [10.369, 9.287, 11.216], [6.246, 8.718, 5.519], [6.634, 7.947, 8.235], [4.175, 3.056, 2.843], [0.441, 8.734, 9.069], [9.125, 9.007, 8.955]], "Si": [[6.669, 7.239, 9.727], [2.018, 10.121, 2.531], [0.68, 4.849, 6.925], [7.809, 6.976, 1.802], [5.707, 2.614, 5.566], [10.39, 8.449, 9.809], [10.863, 9.487, 1.322], [0.094, 3.319, 1.284], [9.888, 0.791, 5.881], [0.578, 7.674, 3.357]], "Te": [[2.87, 2.901, 8.362], [8.511, 1.117, 9.437], [2.77, 10.414, 8.142], [8.631, 10.37, 3.6], [4.42, 8.248, 1.727], [4.769, 1.27, 2.695], [8.449, 2.487, 1.476], [1.581, 7.113, 9.042], [2.077, 5.669, 1.284], [5.355, 4.551, 9.538], [7.791, 5.037, 4.442], [7.345, 9.989, 0.506], [9.028, 3.822, 7.47], [2.944, 4.089, 4.462], [5.435, 7.035, 5.26], [7.95, 8.947, 7.32], [5.489, 11.057, 5.968], [1.644, 0.864, 11.054], [11.06, 9.122, 5.978]], "Zr": [[5.599, 4.488, 1.799], [4.986, 0.871, 10.782], [1.794, 0.536, 5.225], [9.426, 5.283, 10.743]]}}, "run_times": ["melt and quench on the learned potential PET-MAD-S 1.6 (with VASP's single points, to correct its pressure), 6 runs (99 to 102 atoms): 6,753 to 12,960 s each on 4 vCPUs (AMD EPYC).", "r²SCAN+rVV10 relaxation in VASP, 6 runs (99 to 102 atoms): 367 to 1,120 s each on 16 vCPUs (AMD EPYC, Intel Xeon).", "r²SCAN response to a field in VASP, 4 runs (99 to 102 atoms): 784 to 1,377 s each on 16 vCPUs (AMD EPYC, Intel Xeon).", "r²SCAN+rVV10 force constants in VASP, 4 runs (99 to 102 atoms): 440 to 617 s each on 16 vCPUs (AMD EPYC, Intel Xeon).", "r²SCAN+rVV10 elastic constants in VASP, 5 runs (99 to 102 atoms): 625 to 953 s each on 16 vCPUs (AMD EPYC, Intel Xeon).", "HSE06 levels in VASP, 4 runs (99 to 102 atoms): 185 to 220 s each on 16 vCPUs (AMD EPYC, Intel Xeon).", "r²SCAN optical spectrum in VASP, 4 runs (99 to 102 atoms): 656 to 799 s each on 16 vCPUs (AMD EPYC, Intel Xeon).", "r²SCAN response to a field in VASP (again, by damped steps, as the Born charges had missed their sum rule) (102 atoms): 3,113 s on 16 vCPUs (AMD EPYC).", "r²SCAN+rVV10 elastic constants in VASP, with no result: 1,419 s on 16 vCPUs (AMD EPYC)."]}